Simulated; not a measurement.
{"formula": "BaPtP", "space_group": "P2_13", "property": "surface energy and work function", "of": {"face": "(1 1 0)", "termination": "Ba, with BaPtP at 1.04 Å beneath it as cut"}, "method": {"name": "r²SCAN on a slab", "program": "dft", "known_error": "In our r²SCAN tests, work functions were 0.2 eV too low on average and up to 0.7 (37 faces of 16 crystals), and five elements' mean surface energies within 21% of measurement; compounds' are untested."}, "notes": ["The surface stress is rough: in our test on one face of a metal, it went from 0.8 to 1.9 N/m with the mesh and the thickness.", "The cut breaks 6.6 Ba–P (3.29 Å) and 3.3 Pt–P (2.37 Å) bonds per nm², for the two new faces together.", "The slab is bare and stoichiometric. A learned potential (PET-OMat) chose its cut and starting positions, from which r²SCAN relaxed it. A reconstruction may have been missed, and no other thickness was tried.", "The values leave out spin–orbit coupling."], "caution": "The crystal's structure or ground state is in some doubt; see the notes after the results.", "values": {"surface_energy_J_per_m2": 0.7, "work_function_eV": 1.85, "tensile_surface_stress_averaged_over_directions_N_per_m": 0.6, "outer_atoms_move_out_from_slab_middle_A": {"Ba": -0.14}}, "structure": {"cell": {"a": 6.57}, "sites": [["Ba", "4a", 0.1117, 0.1117, 0.1117], ["Pt", "4a", 0.4002, 0.4002, 0.4002], ["P", "4a", 0.8344, 0.8344, 0.8344]], "relaxed_in": "r²SCAN", "starting_structure": "a calculated one from the Materials Project", "slab": {"atoms": 36, "thickness_A": 13.9, "surface_cell": {"a": 6.57, "b": 9.29, "gamma": 90.0}}}, "ground_state": {"method": "r²SCAN", "program": "dft", "energy_above_hull_meV_per_atom": 0, "magnetic_order": "none"}, "notes_on_the_results": {"notes": ["The remaining notes are on the crystal's structure and ground state.", "Learned potentials relaxed some other structures of this formula and put them higher, and DFT didn't calculate them, so one may still be lower."]}, "run_times": {"this_property": ["The learned potential PET-OMat, first guess at the structure, which DFT may not use (12 atoms): 7 s on 4 vCPUs (Intel Xeon).", "The learned potential PET-OMat, screening and relaxations of candidate slabs, 3 runs (at most 112 atoms): from 34 s (1 face) to 2.8 min (9 faces) on 16 vCPUs, summing to 4.5 min.", "r²SCAN relaxation in a fixed cell, 5 runs (cell with vacuum): from 28 s (36 atoms, 16 k-points, 6 steps) to 3.4 min (72 atoms, 12 k-points, 5 steps) on 16 vCPUs (AMD EPYC), summing to 7.2 min.", "r²SCAN single point, 8 runs: from 33 s (36 atoms, 36 k-points, cell with vacuum) to 4.4 min (72 atoms, 24 k-points, cell with vacuum) on 16 vCPUs (AMD EPYC), summing to 11 min.", "r²SCAN single point (12 atoms, 648 k-points): 93 s on 4 vCPUs (AMD EPYC).", "Together these used 6.3 vCPU-hours.", "These runs were for 5 cuts of its faces together."]}}